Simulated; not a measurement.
{"formula": "TlFeF3", "space_group": "Cmmm", "property": "altermagnetism and spin splitting", "method": {"name": "r²SCAN+U (U = 2.5 eV on Fe)", "program": "dft", "known_error": "Its classing of a given order agreed with a second analysis for all 137 antiferromagnets in our tests, so it is as sure as the calculated order and structure."}, "notes": ["The values leave out spin–orbit coupling.", "The remaining notes are on the crystal's structure and ground state.", "In our tests on five chlorides and bromides, the gap in r²SCAN with a U was up to 1.5 eV too narrow. We have tested no fluoride, whose gap may be several eV too narrow.", "With spin–orbit coupling a gap in r²SCAN+U is usually too narrow, so it needn't be nearer the real one than the gap without.", "r²SCAN+U can choose the wrong magnetic order, or give one to a crystal that really has none.", "With a U, an order of the d orbitals can distort a crystal far more than it really does."], "values": {"is_altermagnet": false, "largest_spin_moment_within_a_sphere_μB": 3.49}, "structure": {"cell": {"a": 5.764, "b": 5.97, "c": 4.247}, "sites": [["Tl", "2a", 0, 0, 0], ["Fe", "2c", 0.5, 0, 0.5], ["F", "2b", 0.5, 0, 0], ["F", "4f", 0.25, 0.25, 0.5]], "relaxed_in": "r²SCAN+U (U = 2.5 eV on Fe)", "starting_structure": "a calculated one from the Materials Cloud three-dimensional crystals database, as copied in the data set Massive Atomic Diversity"}, "ground_state": {"method": "r²SCAN+U", "program": "dft", "energy_above_hull_meV_per_atom": 0, "magnetic_order": "antiferromagnetic"}, "notes_on_the_results": {"notes": ["In the calculated order, spins are opposed in all of the Fe–Fe pairs at 4.15 Å and in all at 4.25 Å. The real crystal's pattern can be another.", "It isn't an altermagnet, since a translation takes one spin's atoms to the other's, which makes the two spins' bands the same at every k-point. None of the orders that were searched is one.", "The remaining notes are on the crystal's structure and ground state.", "The crystal's relaxation began in space group Pm-3m with 5 atoms in the primitive cell, and didn't keep that symmetry."]}}